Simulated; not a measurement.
{"formula": "(N2H6)(HPO3F)2", "space_group": "C2/c", "property": "spin–orbit splittings at the band edges", "method": {"name": "r²SCAN with spin–orbit coupling", "program": "dft", "known_error": "In our tests on 11 semiconductors with no atom heavier than tellurium, r²SCAN's split-off energies were typically 5% under the measured ones (in Carrier and Wei, arXiv:cond-mat/0403409), while its gaps are usually too narrow, and its spin splittings have had only one test against measurement (Sakano et al., arXiv:1205.3005)."}, "notes": ["The bands, and so the gap, were made self-consistent with spin–orbit coupling, with no atom moved.", "The crystal has an inversion, which with time reversal keeps every level twofold, so no band's spins are split.", "Coordinates of k are in the reciprocal axes of the conventional cell.", "The remaining notes are on the crystal's structure and ground state.", "In a crystal of molecules, the gap in r²SCAN+rVV10 was typically 35 to 45% narrower than by G₀W₀ in our tests."], "values": {"r²SCAN_gap_without_the_coupling_eV": 6.51, "r²SCAN_gap_with_the_coupling_eV": 6.51, "valence_top_at": "near k = (0.03, 0.53, 0)", "conduction_bottom_at": "Γ", "valence_spin_splitting_meV": 0, "valence_spin_splitting_coefficient_α_eV_Å": 0, "conduction_spin_splitting_meV": 0, "conduction_spin_splitting_coefficient_α_eV_Å": 0}, "structure": {"cell": {"a": 13.726, "b": 6.985, "c": 7.958, "beta": 95.73}, "sites": [["N", "8f", 0.0526, 0.1638, 0.2567], ["H", "8f", 0.0765, 0.294, 0.2098], ["H", "8f", 0.0774, 0.0484, 0.1864], ["H", "8f", 0.0797, 0.1499, 0.3856], ["H", "8f", 0.1134, 0.378, 0.9551], ["P", "8f", 0.1385, 0.3107, 0.6889], ["O", "8f", 0.1118, 0.1371, 0.5838], ["O", "8f", 0.1046, 0.4987, 0.1196], ["O", "8f", 0.1107, 0.2711, 0.8702], ["F", "8f", 0.2535, 0.3199, 0.712]], "relaxed_in": "r²SCAN+rVV10", "starting_structure": "a measured one from the Crystallography Open Database"}, "ground_state": {"method": "r²SCAN+rVV10", "program": "dft", "energy_above_hull_meV_per_atom": 63, "magnetic_order": "none"}, "notes_on_the_results": {"notes": ["Without the coupling, neither edge is a threefold level that lies clear of the other bands, so no split-off energy is given."]}, "run_times": {"this_property": ["r²SCAN single point (40 atoms, 30 k-points): 10 s on 4 vCPUs (AMD EPYC).", "r²SCAN single point (40 atoms, 120 k-points): 12 s on 16 vCPUs (AMD EPYC).", "r²SCAN single point with band energies, 2 runs (40 atoms, 30 k-points): 11 s (bands at 65 k-points) and 11 s (bands at 38 k-points) on 16 vCPUs.", "r²SCAN+SOC single point with band energies (40 atoms, 30 k-points, with a search for the band edges over many further k-points): 19 s on 16 vCPUs (AMD EPYC).", "Together these used 15 vCPU-minutes."]}}